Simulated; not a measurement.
{"formula": "HoCd3", "space_group": "Cmcm", "property": "electron–phonon coupling and superconductivity", "method": {"name": "Harmonic phonons and their coupling to the electrons by linear response in r²SCAN, without spin–orbit coupling, and then the isotropic Eliashberg equations, with an assumed μ* of 0.13, the conventional value (arXiv:cond-mat/9604124), which we take at the phonons' root mean square energy", "program": "our DFT code", "known_error": "In our tests on 39 superconductors it gave 0.3 to 5.5 times the measured transition temperature, and typically 1.3 times, on 20 its λ was typically 1.5 times the value inferred from experiment, and a few metals that hardly superconduct, or don't, got transitions of up to 12 K, but no crystal in those tests has 4f moments."}, "notes": ["The mesh of phonons stands for a supercell 12 Å wide. The electrons' smearing of 0.4 eV, with which the phonons were calculated, can hide a weak charge-density wave. For the sums over the Fermi surface, the phonons and their coupling were interpolated onto a much denser mesh.", "With an eighth of the points on the mesh for the Fermi surface, λ comes out within 1%. The full mesh's density of states is within 3% of the converged one. The phonons' own mesh wasn't refined. At q = (0.5, 0.5, 0) and q = (0.5, 0.5, 0.5) in the reciprocal axes of the cell that is given, where a distortion would double the primitive cell, the phonons are merely interpolated, so an instability there could be missed.", "The 4f moments of Ho, which would break the pairs and could remove any transition, are left out.", "A transition temperature of zero means that none was found down to 0.1 K.", "The remaining notes are on the crystal's structure and ground state.", "Ho is calculated as trivalent, with its 4f electrons held in the core, so their moment and levels are left out. Its PAW file is pslibrary's, regenerated with an added f projector that was set by agreement with VASP."], "values": {"electron_phonon_coupling_lambda": 0.35, "lambda_by_the_element_that_moves": {"Ho": 0.09, "Cd": 0.26}, "three_lowest_branches_share_of_lambda_percent": 24, "most_strongly_coupled_share_of_the_zone_that_gives_half_of_lambda_percent": 46, "superconducting_temperature_without_4f_moments_K": 0.0, "superconducting_temperature_at_other_mu_star_without_4f_moments_K": {"0.10": 0.16, "0.16": 0}, "superconducting_temperature_anisotropic_without_4f_moments_K": 0.0, "sommerfeld_coefficient_with_phonon_enhancement_mJ_per_K2_per_mol_of_formula_units": 5.3, "states_of_both_spins_at_fermi_level_per_eV_per_atom": 0.42, "plasma_energy_eV": 4.8, "root_mean_square_fermi_speed_1e6_m_per_s": 0.69, "coupling_weighted_logarithmic_mean_phonon_energy_meV": 9.0, "coupling_weighted_root_mean_square_phonon_energy_meV": 11, "lambda_times_mean_square_phonon_energy_meV2": 39, "phonon_energy_below_which_half_of_lambda_lies_meV": 9.2, "highest_phonon_energy_meV": 18}, "structure": {"cell": {"a": 7.05, "b": 10.81, "c": 4.817}, "sites": [["Ho", "4c", 0, 0.1359, 0.25], ["Cd", "4c", 0, 0.6752, 0.25], ["Cd", "8g", 0.2155, 0.4059, 0.25]], "relaxed_in": "r²SCAN", "starting_structure": "a calculated one from the Materials Project"}, "ground_state": {"method": "r²SCAN", "program": "our DFT code", "energy_above_hull_meV_per_atom": 0, "magnetic_order_without_4f_moments": "none"}, "run_times": {"this_property": ["Our DFT code, r²SCAN single point, 2 runs (8 atoms): 11 s (75 k-points) and 32 s (480 k-points) on 4 vCPUs (Intel Xeon).", "Our DFT code, r²SCAN relaxation (8 atoms, 240 k-points, 4 steps): 12 s on 16 vCPUs (Intel Xeon).", "Our DFT code, r²SCAN DFPT electron–phonon coupling with its ground state, Boltzmann resistivity and Eliashberg equations (8 atoms, 216 k-points, 8-point q-mesh, 4,096-point fine k- and q-mesh): 48 min on 60 vCPUs (Intel Xeon).", "Together these used 48 vCPU-hours."]}}